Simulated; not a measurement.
{"formula": "CsSeS", "space_group": "P-1", "property": "band gap", "method": {"name": "HSE06, without phonons or spin–orbit coupling, but for the values that name the coupling", "program": "dft", "known_error": "In our tests on 150 semiconductors to which it gave 1 to 4 eV, HSE06 missed the measured gap by 0.3 eV on average, and was up to about 1 eV too narrow in ionic ones."}, "notes": ["Coordinates of k are in the reciprocal axes of the conventional cell."], "values": {"band_gap_eV": 1.64, "gap_type": "indirect", "valence_top_at": "zone-boundary point k = (0, 0.5, 0.5)", "conduction_bottom_at": "zone-boundary point k = (0, 0, 0.5)", "least_direct_gap_eV": 1.79, "least_direct_gap_at": "zone-boundary point k = (0, 0.5, 0)", "band_gap_with_spin_orbit_eV": 1.64}, "structure": {"cell": {"a": 4.704, "b": 6.181, "c": 7.709, "alpha": 75.32, "beta": 86.18, "gamma": 76.79}, "sites": [["Cs", "2i", 0.087, 0.3105, 0.2925], ["Se", "2i", 0.3175, 0.0642, 0.8796], ["S", "2i", 0.4665, 0.7306, 0.341]], "relaxed_in": "r²SCAN+rVV10", "starting_structure": "a calculated one from the Alexandria database"}, "ground_state": {"method": "r²SCAN+rVV10", "program": "dft", "energy_above_hull_meV_per_atom": 49, "band_gap_eV": 0.93, "magnetic_order": "none"}, "notes_on_the_results": {"notes": ["Spin–orbit coupling doesn't change the gap in r²SCAN on this structure, and so is taken not to change HSE06's."]}, "run_times": {"this_property": ["HSE06 single point with band energies (6 atoms, 72 k-points, bands at 6 k-points): 16 s on 16 vCPUs (Intel Xeon).", "r²SCAN single point, 2 runs (6 atoms): 11 s (60 k-points) and 25 s (192 k-points) on 4 vCPUs (Intel Xeon).", "r²SCAN single point with band energies (6 atoms, 120 k-points, bands at 322 k-points): 12 s on 16 vCPUs (Intel Xeon).", "r²SCAN single point with band energies, 2 runs (6 atoms, 120 k-points): 19 s (bands at 15 k-points) and 24 s (bands at 58 k-points) on 4 vCPUs (Intel Xeon).", "r²SCAN+SOC single point with band energies (6 atoms, 72 k-points, with a search for the band edges over many further k-points): 14 s on 16 vCPUs (Intel Xeon).", "Together these used 16 vCPU-minutes.", "Of these, the runs added for a study of the band edges with spin–orbit coupling (methods run: r²SCAN, r²SCAN+SOC) used 12 vCPU-minutes.", "A calculation may also rest on runs that weren't added for it."]}}